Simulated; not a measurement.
{"formula": "RbNiCr2O8", "space_group": "P-3", "property": "orbital make-up of the electronic states", "method": {"name": "r²SCAN+U (U = 2.4 eV on Ni and 1 eV on Cr), with Löwdin's projections of the states", "program": "our DFT code", "known_error": "In our tests on eleven compounds of Cr to Ni, VASP's U, which acts on other orbitals than our DFT code's, gave the d states 1 to 9 points more of the valence edge, in one made the lowest empty state another band's, and moved the d states' centre up by up to 0.4 eV and the anion's p down by up to 0.6 in the five where those were compared, while another choice of orbitals often changes a share by 10 to 60% of itself."}, "notes": ["Our DFT code projects the states on free atoms' orbitals, made orthogonal by Löwdin's method, and our own script averages over energy, so counts and shares are approximate.", "A shell's centre is the mean energy of the middle 80% of its filled states, over all its element's atoms, and its marks are the means around their 10% and 90% points. Its count includes its share of the bonds, so a formally empty shell has one too.", "What a shell has below the lowest energy that is counted, as in the 2s bands of N, O and F, is left out, so its count can be short.", "Energies are from the valence-band top, and states are counted down to −12 eV, or −17 for Rb 4p. A shell may have gaps between its marks, so its centre is a mean and needn't be a level. Weight in a distant band can pull a mark far out, and the centre too.", "The U lowers the filled states of the shell that it acts on and raises the empty ones, so these figures depend on its size.", "The shares of the highest filled and the lowest empty state are means over any states that are degenerate with them. Those within 0.3 eV can differ, since a flatter band nearby can outweigh that state.", "The rest of the states lies in shells that aren't named, such as most elements' outer s, or in no orbital, as between the atoms. Most metals' empty p shells aren't projected on, so their neighbours' counts and shares take in part of that weight.", "These states are calculated without spin–orbit coupling, which would split Rb 4p.", "The remaining notes are on the crystal's structure and ground state.", "In our tests on oxides, the gap in r²SCAN with a U missed measured ones by 0.5 eV on average, and was about as often too wide as too narrow.", "r²SCAN+U can choose the wrong magnetic order, or give one to a crystal that really has none."], "caution": "The crystal's structure or ground state is in some doubt; see the notes after the results.", "values": {"filled_shells": {"Rb 4p": {"electrons_per_atom": 6.0, "centre_eV": -8.14, "lower_mark_eV": -8.2, "upper_mark_eV": -7.9}, "Ni 3d": {"electrons_per_atom": 8.0, "centre_eV": -3.41, "lower_mark_eV": -5.4, "upper_mark_eV": -1.0}, "Cr 3d": {"electrons_per_atom": 3.9, "centre_eV": -3.77, "lower_mark_eV": -5.1, "upper_mark_eV": -2.4}, "O 2p": {"electrons_per_atom": 4.7, "centre_eV": -2.41, "lower_mark_eV": -4.9, "upper_mark_eV": -0.5}}, "shares_within_0.3_eV_of_the_valence_band_top_percent": {"O 2p": 82, "Ni 3d": 14, "Cr 3d": 2, "the rest": 2}, "shares_within_0.3_eV_of_the_conduction_band_bottom_percent": {"O 2p": 52, "Ni 3d": 33, "Cr 3d": 10, "the rest": 5}, "shares_of_the_highest_filled_state_percent": {"O 2p": 88, "Ni 3d": 9, "Cr 3d": 1, "the rest": 1}, "shares_of_the_lowest_empty_state_percent": {"O 2p": 52, "Ni 3d": 31, "Cr 3d": 12, "the rest": 5}, "other_spins_edge_below_the_valence_band_top_eV": 0.3, "other_spins_edge_above_the_conduction_band_bottom_eV": 1.37, "top_and_bottom_have_opposite_spins": false}, "structure": {"cell": {"a": 5.053, "c": 7.911}, "sites": [["Rb", "1a", 0, 0, 0], ["Ni", "1b", 0, 0, 0.5], ["Cr", "2d", "1/3", "2/3", 0.2921], ["O", "2d", "1/3", "2/3", 0.0892], ["O", "6g", 0.0515, 0.3299, 0.3549]], "relaxed_in": "r²SCAN+U (U = 2.4 eV on Ni and 1 eV on Cr)", "starting_structure": "a calculated one from the Alexandria database"}, "ground_state": {"method": "r²SCAN+U", "program": "our DFT code", "energy_above_hull_meV_per_atom": 72, "magnetic_order": "ferromagnetic", "kind_of_order_is_decided_in_this_method": false}, "notes_on_the_results": {"notes": ["The highest energy at which Rb 4p holds most of the states is −8.03 eV, and the next band begins 2.10 eV above that.", "The remaining notes are on the crystal's structure and ground state.", "The magnetic order is undecided, since the lowest states are too close to rank with confidence.", "A distortion to a lower symmetry strains the crystal by up to 2.4% and shifts atoms by up to 0.09 Å, which is averaged out in the structure that is given.", "The electrons with a U may settle in several states, and this is the lowest that a search found in this cell."]}, "run_times": {"this_property": ["Our DFT code, r²SCAN+U single point with density of states (12 atoms, 196 k-points, 1,183-point k-mesh for the density of states, spin-polarised): 2.5 min on 16 vCPUs (Intel Xeon)."]}}